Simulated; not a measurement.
{"series": "Adatoms on TiN(111), with a full layer of O in the places of the next N", "what_changes": "the adatom", "about": "These values are gathered from the members' own records, and the series may have further members that aren't given here. A pair of members is compared in the methods that have both. The methods disagree on it if two put it in opposite orders, each by more than any stated margin, and it's otherwise too close to tell if one is within that margin. Signs are counted likewise. A percentage is null where the mean size is within the margin. Agreement between methods doesn't show that they're right.", "quantities": [{"quantity": "barrier for hopping, in the easiest direction, in eV", "methods_and_checks": ["Plane-wave PAW in the DFT code. Sites and paths were searched on a learned potential that was corrected to each member's first method, and were converged in every semilocal one, while any hybrid's values are single points. A barrier for hopping is the highest saddle on the lowest route that was found from the adatom's lowest site to a copy of it, less that site's energy. On flat faces, mostly of metals, r²SCAN+rVV10's barriers have a median error of 26% against 87 measurements, which misses our mark of 20%. Only 9 of them weren't on metals."], "members": [{"member": "Na", "r²SCAN+rVV10": 0.15, "rev-vdW-DF2": 0.135, "RPBE": 0.121}, {"member": "Mg", "r²SCAN+rVV10": 0.684, "rev-vdW-DF2": 0.611, "RPBE": 0.592}, {"member": "Al", "r²SCAN+rVV10": 0.679, "rev-vdW-DF2": 0.404, "RPBE": 0.412}, {"member": "Si", "r²SCAN+rVV10": 0.27, "rev-vdW-DF2": 0.221, "RPBE": 0.227}, {"member": "Ti", "r²SCAN+rVV10": 1.15, "rev-vdW-DF2": 1.376, "RPBE": 1.261}, {"member": "V", "note": "Its own record lists a doubt.", "r²SCAN+rVV10": 0.778, "rev-vdW-DF2": 1.027, "RPBE": 0.823}, {"member": "Cr", "r²SCAN+rVV10": 0.171, "rev-vdW-DF2": 0.258, "RPBE": 0.142}, {"member": "Mn", "r²SCAN+rVV10": 0.399, "RPBE": 0.405}, {"member": "Fe", "r²SCAN+rVV10": 0.525, "rev-vdW-DF2": 0.699, "RPBE": 0.526}, {"member": "Co", "r²SCAN+rVV10": 0.411, "rev-vdW-DF2": 0.442, "RPBE": 0.349}, {"member": "Ni", "note": "Its own record lists a doubt.", "r²SCAN+rVV10": 0.253, "rev-vdW-DF2": 0.463, "RPBE": 0.282}, {"member": "Cu", "r²SCAN+rVV10": 0.148, "rev-vdW-DF2": 0.102, "RPBE": 0.053}, {"member": "Zn", "note": "Its own record lists a doubt.", "r²SCAN+rVV10": 0.001, "rev-vdW-DF2": 0.01, "RPBE": 0.001}, {"member": "Ga", "r²SCAN+rVV10": 0.054, "rev-vdW-DF2": 0.035, "RPBE": 0.025}, {"member": "Ge", "r²SCAN+rVV10": 0.279, "rev-vdW-DF2": 0.245, "RPBE": 0.237}, {"member": "Y", "r²SCAN+rVV10": 0.883, "rev-vdW-DF2": 0.828, "RPBE": 0.81}, {"member": "Zr", "r²SCAN+rVV10": 1.156, "rev-vdW-DF2": 1.143, "RPBE": 1.108}, {"member": "Nb", "r²SCAN+rVV10": 1.371, "rev-vdW-DF2": 1.609, "RPBE": 1.532}, {"member": "Mo", "r²SCAN+rVV10": 0.871, "rev-vdW-DF2": 1.366, "RPBE": 1.045}, {"member": "Ru", "r²SCAN+rVV10": 0.724, "rev-vdW-DF2": 0.762, "RPBE": 0.618}, {"member": "Rh", "r²SCAN+rVV10": 0.223, "rev-vdW-DF2": 0.367, "RPBE": 0.143}, {"member": "Pd", "r²SCAN+rVV10": 0.125, "rev-vdW-DF2": 0.137, "RPBE": 0.106}, {"member": "Ag", "r²SCAN+rVV10": 0.079, "rev-vdW-DF2": 0.05, "RPBE": 0.031}, {"member": "In", "r²SCAN+rVV10": 0.056, "rev-vdW-DF2": 0.042, "RPBE": 0.024}, {"member": "Sn", "r²SCAN+rVV10": 0.335, "rev-vdW-DF2": 0.279, "RPBE": 0.265}, {"member": "Sb", "r²SCAN+rVV10": 0.31, "rev-vdW-DF2": 0.215, "RPBE": 0.245}, {"member": "Hf", "r²SCAN+rVV10": 1.225, "rev-vdW-DF2": 1.163, "RPBE": 1.148}, {"member": "Ta", "r²SCAN+rVV10": 1.244, "rev-vdW-DF2": 1.211, "RPBE": 1.022}, {"member": "W", "r²SCAN+rVV10": 1.34, "rev-vdW-DF2": 1.424, "RPBE": 1.285}, {"member": "Os", "note": "Its own record lists a doubt, and the adatom is only metastable on the surface.", "r²SCAN+rVV10": 0.789, "rev-vdW-DF2": 0.911}, {"member": "Pt", "note": "Its own record lists a doubt, and the adatom is only metastable on the surface.", "r²SCAN+rVV10": 0.329, "rev-vdW-DF2": 0.271, "RPBE": 0.33}, {"member": "Au", "note": "Its own record lists a doubt, and the adatom is only metastable on the surface. A rearranged structure has an adsorption energy of -1.91 eV in r²SCAN+rVV10.", "r²SCAN+rVV10": 0.08, "rev-vdW-DF2": 0.134, "RPBE": 0.055}, {"member": "Pb", "r²SCAN+rVV10": 0.286, "rev-vdW-DF2": 0.271, "RPBE": 0.255}], "agreement": {"margin": 0.02, "all methods": {"on_each_member's_sign": {"agree": 32, "disagree": 0, "too_close_to_tell": 1}, "on_each_pair's_order": {"agree": 465, "disagree": 31, "too_close_to_tell": 31}}, "rev-vdW-DF2 against r²SCAN+rVV10": {"on_each_member's_sign": {"agree": 31, "disagree": 0, "too_close_to_tell": 1}, "on_each_pair's_order": {"agree": 440, "disagree": 29, "too_close_to_tell": 27}, "mean_difference": 0.0385, "mean_absolute_difference_as_percent_of_the_mean_size": 18.3, "mean_absolute_difference_in_changes_between_members_as_percent_of_their_mean_size": 30.0}, "RPBE against r²SCAN+rVV10": {"on_each_member's_sign": {"agree": 31, "disagree": 0, "too_close_to_tell": 1}, "on_each_pair's_order": {"agree": 459, "disagree": 9, "too_close_to_tell": 28}, "mean_difference": -0.0347, "mean_absolute_difference_as_percent_of_the_mean_size": 13.1, "mean_absolute_difference_in_changes_between_members_as_percent_of_their_mean_size": 18.4}}}, {"quantity": "adsorption energy, in eV", "methods_and_checks": ["Plane-wave PAW in the DFT code. Sites and paths were searched on a learned potential that was corrected to each member's first method, and were converged in every semilocal one, while any hybrid's values are single points. An adsorption energy is from the clean slab and the free atom, and is negative where the atom binds. Against 26 measured adsorption energies of metal atoms, nearly all on metals, r²SCAN+rVV10's median error is 26% (0.53 eV; always guessing the measured median gives 15%), and it binds too strongly in 21. That misses our mark of 10%."], "members": [{"member": "Na", "r²SCAN+rVV10": -2.993, "rev-vdW-DF2": -2.872, "RPBE": -2.554}, {"member": "Mg", "r²SCAN+rVV10": -2.765, "rev-vdW-DF2": -2.517, "RPBE": -2.04}, {"member": "Al", "r²SCAN+rVV10": -3.733, "rev-vdW-DF2": -3.562, "RPBE": -3.005}, {"member": "Si", "r²SCAN+rVV10": -3.874, "rev-vdW-DF2": -4.098, "RPBE": -3.469}, {"member": "Ti", "r²SCAN+rVV10": -5.251, "rev-vdW-DF2": -5.959, "RPBE": -5.132}, {"member": "V", "note": "Its own record lists a doubt.", "r²SCAN+rVV10": -4.242, "rev-vdW-DF2": -4.651, "RPBE": -3.785}, {"member": "Cr", "r²SCAN+rVV10": -2.281, "rev-vdW-DF2": -2.546, "RPBE": -1.821}, {"member": "Mn", "r²SCAN+rVV10": -2.724, "rev-vdW-DF2": -2.659, "RPBE": -2.075}, {"member": "Fe", "r²SCAN+rVV10": -2.915, "rev-vdW-DF2": -3.132, "RPBE": -2.305}, {"member": "Co", "r²SCAN+rVV10": -2.859, "rev-vdW-DF2": -2.845, "RPBE": -2.074}, {"member": "Ni", "note": "Its own record lists a doubt.", "r²SCAN+rVV10": -2.515, "rev-vdW-DF2": -2.827, "RPBE": -1.913}, {"member": "Cu", "r²SCAN+rVV10": -1.998, "rev-vdW-DF2": -1.688, "RPBE": -1.081}, {"member": "Zn", "note": "Its own record lists a doubt.", "r²SCAN+rVV10": -0.158, "rev-vdW-DF2": -0.146, "RPBE": -0.014}, {"member": "Ga", "r²SCAN+rVV10": -2.712, "rev-vdW-DF2": -2.786, "RPBE": -2.222}, {"member": "Ge", "r²SCAN+rVV10": -2.996, "rev-vdW-DF2": -3.204, "RPBE": -2.51}, {"member": "Y", "r²SCAN+rVV10": -6.31, "rev-vdW-DF2": -6.421, "RPBE": -5.627}, {"member": "Zr", "r²SCAN+rVV10": -6.079, "rev-vdW-DF2": -6.755, "RPBE": -5.816}, {"member": "Nb", "r²SCAN+rVV10": -4.951, "rev-vdW-DF2": -5.833, "RPBE": -4.709}, {"member": "Mo", "r²SCAN+rVV10": -2.648, "rev-vdW-DF2": -3.726, "RPBE": -2.508}, {"member": "Ru", "r²SCAN+rVV10": -2.89, "rev-vdW-DF2": -3.217, "RPBE": -2.107}, {"member": "Rh", "r²SCAN+rVV10": -2.328, "rev-vdW-DF2": -2.785, "RPBE": -1.593}, {"member": "Pd", "r²SCAN+rVV10": -1.826, "rev-vdW-DF2": -1.587, "RPBE": -0.852}, {"member": "Ag", "r²SCAN+rVV10": -1.287, "rev-vdW-DF2": -1.05, "RPBE": -0.531}, {"member": "In", "r²SCAN+rVV10": -2.765, "rev-vdW-DF2": -2.779, "RPBE": -2.187}, {"member": "Sn", "r²SCAN+rVV10": -2.983, "rev-vdW-DF2": -3.133, "RPBE": -2.364}, {"member": "Sb", "r²SCAN+rVV10": -0.641, "rev-vdW-DF2": -1.036, "RPBE": -0.228}, {"member": "Hf", "r²SCAN+rVV10": -6.502, "rev-vdW-DF2": -6.564, "RPBE": -5.748}, {"member": "Ta", "r²SCAN+rVV10": -5.827, "rev-vdW-DF2": -6.24, "RPBE": -5.28}, {"member": "W", "r²SCAN+rVV10": -3.871, "rev-vdW-DF2": -4.766, "RPBE": -3.529}, {"member": "Os", "note": "Its own record lists a doubt, and the adatom is only metastable on the surface.", "r²SCAN+rVV10": -2.846, "rev-vdW-DF2": -3.236}, {"member": "Ir", "note": "Its own record lists a doubt, and the adatom is only metastable on the surface. A rearranged structure has an adsorption energy of -2.93 eV in r²SCAN+rVV10.", "r²SCAN+rVV10": -2.82, "rev-vdW-DF2": -3.134, "RPBE": -1.954}, {"member": "Pt", "note": "Its own record lists a doubt, and the adatom is only metastable on the surface.", "r²SCAN+rVV10": -1.985, "rev-vdW-DF2": -1.982, "RPBE": -0.926}, {"member": "Au", "note": "Its own record lists a doubt, and the adatom is only metastable on the surface. A rearranged structure has an adsorption energy of -1.91 eV in r²SCAN+rVV10.", "r²SCAN+rVV10": -0.601, "rev-vdW-DF2": -0.565, "RPBE": -0.047}, {"member": "Pb", "r²SCAN+rVV10": -2.654, "rev-vdW-DF2": -2.887, "RPBE": -2.125}], "agreement": {"margin": 0.02, "all methods": {"on_each_member's_sign": {"agree": 33, "disagree": 0, "too_close_to_tell": 1}, "on_each_pair's_order": {"agree": 489, "disagree": 54, "too_close_to_tell": 18}}, "rev-vdW-DF2 against r²SCAN+rVV10": {"on_each_member's_sign": {"agree": 34, "disagree": 0}, "on_each_pair's_order": {"agree": 501, "disagree": 40, "too_close_to_tell": 20}, "mean_difference": -0.216, "mean_absolute_difference_as_percent_of_the_mean_size": 9.7, "mean_absolute_difference_in_changes_between_members_as_percent_of_their_mean_size": 22.7}, "RPBE against r²SCAN+rVV10": {"on_each_member's_sign": {"agree": 32, "disagree": 0, "too_close_to_tell": 1}, "on_each_pair's_order": {"agree": 490, "disagree": 27, "too_close_to_tell": 11}, "mean_difference": 0.571, "mean_absolute_difference_as_percent_of_the_mean_size": 18.3, "mean_absolute_difference_in_changes_between_members_as_percent_of_their_mean_size": 15.7}}}]}